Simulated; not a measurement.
{"formula": "Mg2MnIn3S8", "space_group": "C2/m", "property": "phonon spectrum", "method": {"name": "harmonic phonons by finite displacements in r²SCAN", "program": "The DFT code for the forces and phonopy 4.13 for the interpolation, with our own scripts for the force constants and sums", "known_error": "In our tests on crystals that r²SCAN makes magnetic metals, the highest optical frequency at Γ, without any longitudinal shift, was typically 4% from the measured one and at worst 19% (12 crystals), but it gave a stable ferromagnet (hcp Co) a large imaginary mode in two programs."}, "notes": ["The force constants are from frozen waves at 6 distinct wavevectors, on a superlattice that is at least 14 Å across.", "The electrons are smeared by 0.15 eV, which weakens any anomaly that comes from the Fermi surface.", "The sums over the modes are given whether or not the crystal survives to each temperature, and leave out anharmonicity, thermal expansion, the electrons' part and the spins' part.", "The k-points can move a metal's low modes far: in our tests a denser mesh raised one by half in one metal, and made a large imaginary one real in another.", "An instability that the Fermi surface causes between the calculated wavevectors could be missed, as could a weak one to a uniform strain.", "The Debye temperature is that of a Debye spectrum with the same mean frequency, and can lie far from the usual one, which rests on the sound waves.", "The dispersion's lines are in the reciprocal axes of the conventional cell, and run from Γ up to the wave that doubles the primitive cell. A point with * is interpolated, which is least sure for the lowest branches, and can make a real mode imaginary.", "Wavevectors q are in the reciprocal axes of the conventional cell.", "The remaining notes are on the crystal's structure and ground state.", "r²SCAN can give a metal moments that are too large, or that the real one lacks, and can choose the wrong order."], "caution": "Some of these results are doubtful; see the notes after them.", "values": {"has_imaginary_modes": false, "highest_frequency_cm-1": 384, "optical_frequencies_at_gamma_cm-1": [53, 62, 69, 92, 94, 101, 109, 112, 118, 159, 169, 175, 178, 178, 183, 188, 188, 194, 216, 217, 226, 238, 240, 248, 258, 267, 270, 271, 275, 284, 289, 317, 326, 326, 330, 339, 340, 359, 363], "frequencies_at_zone_boundary_cm-1": {"q = (1, 0, 1/2)": [43, 47, 51, 75, 79, 85, 89, 98, 106, 110, 130, 143, 164, 170, 184, 188, 192, 198, 205, 209, 210, 215, 220, 221, 226, 229, 230, 247, 250, 259, 278, 279, 279, 286, 311, 321, 330, 333, 335, 349, 370, 383], "q = (1/2, 1/2, 0)": [45, 48, 61, 63, 66, 83, 96, 111, 116, 118, 126, 147, 150, 168, 180, 185, 196, 200, 202, 208, 210, 216, 222, 223, 234, 235, 238, 245, 259, 263, 268, 275, 279, 283, 315, 325, 327, 335, 338, 343, 372, 375], "q = (0, 0, 1/2)": [46, 48, 64, 67, 67, 85, 89, 106, 116, 120, 132, 144, 148, 173, 176, 192, 196, 197, 200, 205, 210, 219, 223, 227, 231, 235, 240, 242, 253, 260, 269, 270, 285, 293, 313, 321, 322, 334, 337, 345, 375, 381], "q = (1/2, 1/2, 1/2)": [54, 64, 74, 75, 75, 96, 102, 104, 108, 133, 136, 140, 148, 159, 175, 178, 186, 196, 204, 205, 213, 225, 231, 233, 239, 243, 249, 252, 256, 260, 262, 275, 276, 298, 308, 323, 325, 326, 337, 338, 377, 380], "q = (1, 0, 0)": [54, 62, 73, 74, 78, 94, 95, 102, 111, 111, 140, 156, 161, 166, 166, 179, 179, 179, 204, 210, 211, 213, 221, 232, 233, 237, 246, 254, 257, 259, 273, 275, 281, 294, 306, 316, 324, 326, 334, 340, 380, 384]}, "dispersion_cm-1": {"(ζ, 0, 0)": {"ζ = 0": [0, 0, 0, 53, 62, 69, 92, 94, 101, 109, 112, 118, 159, 169, 175, 178, 178, 183, 188, 188, 194, 216, 217, 226, 238, 240, 248, 258, 267, 270, 271, 275, 284, 289, 317, 326, 326, 330, 339, 340, 359, 363], "ζ = 1/2*": [41, 43, 59, 66, 66, 74, 95, 95, 107, 110, 123, 136, 160, 168, 176, 178, 181, 183, 192, 203, 207, 216, 221, 231, 235, 240, 243, 248, 258, 269, 270, 279, 282, 289, 313, 320, 325, 328, 336, 340, 371, 374], "ζ = 1": [54, 62, 73, 74, 78, 94, 95, 102, 111, 111, 140, 156, 161, 166, 166, 179, 179, 179, 204, 210, 211, 213, 221, 232, 233, 237, 246, 254, 257, 259, 273, 275, 281, 294, 306, 316, 324, 326, 334, 340, 380, 384]}, "(0, ζ, 0)": {"ζ = 0": [0, 0, 0, 53, 62, 69, 92, 94, 101, 109, 112, 118, 159, 169, 175, 178, 178, 183, 188, 188, 194, 216, 217, 226, 238, 240, 248, 258, 267, 270, 271, 275, 284, 289, 317, 326, 326, 330, 339, 340, 359, 363], "ζ = 1/2*": [44, 61, 65, 67, 69, 83, 97, 109, 112, 119, 122, 148, 155, 160, 183, 190, 194, 198, 202, 206, 207, 215, 220, 226, 231, 233, 241, 251, 260, 263, 268, 277, 279, 279, 316, 327, 328, 336, 337, 341, 372, 375], "ζ = 1": [54, 62, 73, 74, 78, 94, 95, 102, 111, 111, 140, 156, 161, 166, 166, 179, 179, 179, 204, 210, 211, 213, 221, 232, 233, 237, 246, 254, 257, 259, 273, 275, 281, 294, 306, 316, 324, 326, 334, 340, 380, 384]}, "(0, 0, ζ)": {"ζ = 0": [0, 0, 0, 53, 62, 69, 92, 94, 101, 109, 112, 118, 159, 169, 175, 178, 178, 183, 188, 188, 194, 216, 217, 226, 238, 240, 248, 258, 267, 270, 271, 275, 284, 289, 317, 326, 326, 330, 339, 340, 359, 363], "ζ = 1/4*": [31, 31, 57, 66, 69, 76, 92, 93, 105, 115, 120, 130, 157, 172, 176, 182, 183, 186, 197, 201, 206, 216, 218, 227, 233, 236, 243, 253, 261, 263, 273, 277, 285, 289, 315, 323, 324, 331, 337, 342, 368, 372], "ζ = 1/2": [46, 48, 64, 67, 67, 85, 89, 106, 116, 120, 132, 144, 148, 173, 176, 192, 196, 197, 200, 205, 210, 219, 223, 227, 231, 235, 240, 242, 253, 260, 269, 270, 285, 293, 313, 321, 322, 334, 337, 345, 375, 381]}}, "density_of_states": {"bin_width_cm-1": 20, "percent_of_modes": [0, 1, 4, 8, 5, 6, 4, 5, 3, 9, 10, 9, 6, 8, 4, 3, 10, 2, 4, 1]}, "mean_frequency_cm-1": 208, "mean_frequency_by_element_cm-1": {"Mg": 244, "Mn": 178, "In": 118, "S": 237}, "debye_temperature_of_the_mean_frequency_K": 400, "widest_gap_cm-1": 10, "branch_groups": [{"branches": 34, "range_cm-1": [0, 298], "kinetic_energy_percent": {"S": 54, "In": 26, "Mg": 12}}, {"branches": 6, "range_cm-1": [305, 349], "kinetic_energy_percent": {"S": 68, "Mg": 25}}, {"branches": 2, "range_cm-1": [359, 384], "kinetic_energy_percent": {"S": 74, "Mg": 25}}], "zero_point_energy_meV_per_atom": 38.7, "vibrational_free_energy_meV_per_atom": {"50 K": 38, "100 K": 35, "200 K": 20, "298 K": -6, "600 K": -126, "1000 K": -344}, "vibrational_entropy_J_per_K_mol_atoms": {"50 K": 2.8, "100 K": 8.9, "200 K": 20.7, "298 K": 29.3, "600 K": 45.8, "1000 K": 58.4}, "isochoric_heat_capacity_J_per_K_mol_atoms": {"50 K": 5.3, "100 K": 12.9, "200 K": 20.3, "298 K": 22.6, "600 K": 24.3, "1000 K": 24.7}, "isochoric_specific_heat_at_298_K_J_per_g_K": 0.45, "mean_on_site_force_constant_N_per_m": {"Mg": 95, "Mn": 127, "In": 127, "S": 118}, "rms_displacement_along_one_axis_at_298_K_Å": {"Mg": 0.104, "Mn": 0.101, "In": 0.105, "S": 0.098}, "rms_displacement_along_one_axis_at_0_K_Å": {"Mg": 0.058, "Mn": 0.048, "In": 0.041, "S": 0.052}, "rms_displacement_by_axis_at_298_K_Å": {"Mg": {"a": 0.103, "b": 0.106, "c": 0.102}, "Mn": {"a": 0.105, "b": 0.093, "c": 0.088}, "In": {"a": 0.111, "b": 0.1, "c": 0.104}, "S": {"a": 0.1, "b": 0.096, "c": 0.095}}}, "structure": {"cell": {"a": 13.19, "b": 7.498, "c": 7.427, "beta": 123.8}, "sites": [["Mg", "4i", 0.3783, 0, 0.6306], ["Mn", "2a", 0, 0, 0], ["In", "2c", 0, 0, 0.5], ["In", "4e", 0.25, 0.25, 0], ["S", "4i", 0.2381, 0, 0.7475], ["S", "4i", 0.2465, 0, 0.2358], ["S", "8j", 0.0073, 0.2274, 0.776]], "relaxed_in": "r²SCAN", "starting_structure": "a calculated one from the Materials Project"}, "ground_state": {"method": "r²SCAN", "program": "dft", "energy_above_hull_meV_per_atom": 32, "magnetic_order": "ferromagnetic"}, "notes_on_the_results": {"notes": ["The zone's boundary is listed only where a wave doubles the cell. The softest mode there has 70% of its kinetic energy on In and 28% on S, and moves the atoms mostly along b.", "It's calculated as a metal, without LO–TO splitting, so if the real crystal has a gap, the top of each band of modes may be too low.", "The forces are those of its calculated ferromagnetic order at 0 K.", "The remaining notes are on the crystal's structure and ground state.", "The crystal's relaxation began in space group R-3m with 14 atoms in the primitive cell, and didn't keep that symmetry.", "The ground state's bands, in r²SCAN, touch or overlap only slightly, and that functional can close a real gap."]}, "run_times": {"this_property": ["r²SCAN single point, 119 runs (spin-polarised): from 18 s (14 atoms, 128 k-points) to 95 s (28 atoms, 64 k-points) on 16 vCPUs (AMD EPYC), summing to 1.7 h.", "phonopy, phonon spectrum and thermal properties from given force constants (14 atoms): 3 s on 4 vCPUs (AMD EPYC).", "phonopy, phonon density of states from given force constants (14 atoms): 2 s on 4 vCPUs (AMD EPYC).", "phonopy, phonon dispersion from given force constants (14 atoms): 2 s on 4 vCPUs (AMD EPYC).", "Together these used 28 vCPU-hours."]}}